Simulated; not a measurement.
{"formula": "CaMnFeF6", "space_group": "P4_2nm", "property": "band gap", "method": {"name": "HSE06, without phonons or spin–orbit coupling", "program": "dft", "known_error": "In our tests on 44 magnetic insulators of 3d metals, HSE06 missed the measured gap, mostly an edge of absorption, by 0.7 eV on average, and was usually too wide."}, "notes": ["The least direct gap is taken within one spin.", "Excitations within a partly filled d shell can absorb light far below this gap.", "The remaining notes are on the crystal's structure and ground state.", "r²SCAN+U can choose the wrong magnetic order, or give one to a crystal that really has none."], "values": {"band_gap_eV": 3.78, "gap_type": "indirect", "valence_top_at": "A", "conduction_bottom_at": "Γ", "least_direct_gap_eV": 3.81, "least_direct_gap_at": "Γ", "sizes_of_the_largest_moments_within_atomic_spheres_μB": {"Mn": 4.26, "Fe": 3.48}}, "structure": {"cell": {"a": 4.931, "c": 10.138}, "sites": [["Ca", "2a", 0, 0, 0], ["Mn", "2a", 0, 0, 0.3331], ["Fe", "2a", 0, 0, 0.6672], ["F", "4c", 0.1837, 0.1837, 0.5013], ["F", "4c", 0.1999, 0.1999, 0.8256], ["F", "4c", 0.2082, 0.2082, 0.1736]], "relaxed_in": "r²SCAN+U (U = 1.7 eV on Mn and 2.5 eV on Fe)", "starting_structure": "a calculated one from the Alexandria database"}, "ground_state": {"method": "r²SCAN+U", "program": "dft", "energy_above_hull_meV_per_atom": 36, "band_gap_eV": 3.08, "magnetic_order": "ferrimagnetic"}, "notes_on_the_results": {"notes": ["Both edges belong to the majority spin."]}, "run_times": {"this_property": ["HSE06 single point with band energies (18 atoms, 32 k-points, bands at 1 k-point, spin-polarised): 35 s on 16 vCPUs (AMD EPYC)."]}}